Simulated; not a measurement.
{"formula": "Cs2HgSn3Se8", "space_group": "P2_12_12_1", "property": "relaxed structure and ground state", "method": {"name": "vdW-DF-cx", "program": "VASP 6.6.1", "in_general": "The crystal is relaxed with density functional theory in VASP, a plane-wave PAW code, using vdW-DF-cx, a nonlocal van der Waals functional, with spin. DFT starts from a learned potential's guess (PET-MAD or PET-OMat) where that lies near the starting structure, and from the starting structure too where the guess goes far. A few collinear magnetic orders are tried wherever a moment survives, and the relaxation keeps the starting symmetry unless such an order lowers it. All this is at 0 K, for perfectly ordered crystals, without zero-point energy, spin–orbit coupling or a Hubbard U. VASP gives the energies, forces and stresses, and our own optimiser moves the atoms and the cell, with the stress corrected for the finite cutoff."}, "values": {"volume_Å3_per_atom": 32.62, "density_g_per_cm3": 5.29, "formation_energy_eV_per_atom": -0.586, "band_gap_eV": 0.86, "least_direct_gap_eV": 0.86, "magnetic_order": "none"}, "structure": {"cell": {"a": 7.918, "b": 12.488, "c": 18.473}, "sites": [["Cs", "4a", 0.2371, 0.1838, 0.159], ["Cs", "4a", 0.2485, 0.1158, 0.5475], ["Hg", "4a", 0.0152, 0.9962, 0.3462], ["Sn", "4a", 0.0068, 0.4799, 0.6533], ["Sn", "4a", 0.2324, 0.419, 0.9832], ["Sn", "4a", 0.2413, 0.4392, 0.324], ["Se", "4a", 0.011, 0.1229, 0.9499], ["Se", "4a", 0.0198, 0.1131, 0.738], ["Se", "4a", 0.0304, 0.8704, 0.2278], ["Se", "4a", 0.0406, 0.8616, 0.4586], ["Se", "4a", 0.2357, 0.6369, 0.1614], ["Se", "4a", 0.2342, 0.6234, 0.9579], ["Se", "4a", 0.2416, 0.8543, 0.8517], ["Se", "4a", 0.2468, 0.6438, 0.35]], "relaxed_in": "vdW-DF-cx", "starting_structure": "a measured one from the Crystallography Open Database", "before_relaxation": {"space_group": "P2_12_12_1", "cell": {"a": 7.92, "b": 12.666, "c": 18.538}, "sites": [["Cs", "4a", 0.2402, 0.1832, 0.1584], ["Cs", "4a", 0.2488, 0.1242, 0.5498], ["Hg", "4a", 0.0189, 0.9973, 0.3472], ["Sn", "4a", 0.01, 0.4798, 0.6531], ["Sn", "4a", 0.2326, 0.4255, 0.9847], ["Sn", "4a", 0.2382, 0.4464, 0.3223], ["Se", "4a", 0.0059, 0.1164, 0.9496], ["Se", "4a", 0.0127, 0.1059, 0.7381], ["Se", "4a", 0.027, 0.8781, 0.2291], ["Se", "4a", 0.0354, 0.8682, 0.4592], ["Se", "4a", 0.2345, 0.6315, 0.1593], ["Se", "4a", 0.2362, 0.6218, 0.9526], ["Se", "4a", 0.2376, 0.8602, 0.8518], ["Se", "4a", 0.2431, 0.6429, 0.3557]]}}, "measured": ["Measured at an unlisted temperature: a = 7.920 Å, b = 12.666 Å and c = 18.538 Å (Morris et al., Chemistry of Materials, 2013; COD 4001815). The relaxed volume is 1.8% smaller. In the measured cell, the relaxed fractional coordinates put every atom within 0.12 Å of its measured place."], "notes_on_the_results": {"notes": ["Relaxed Cs₂HgSn₃Se₈: space group P2_12_12_1, 56 atoms in the primitive cell, 32.62 Å³ per atom, 5.29 g/cm³", "Neighbours: Cs1 has 11 Se at 3.60 to 4.43 Å, 1 Cs at 4.27 Å, 2 Sn at 4.38 and 4.41 Å and 1 Hg at 4.38 Å [1 more Se at 5.04 Å]. Cs2 has 9 Se at 3.64 to 4.10 Å. Hg has 4 Se (1 at 2.66, 2 at 2.68 and 1 at 2.69 Å) [HgSe₄ tetrahedron, angles 94 to 121°]. Sn1, Sn2 and Sn3 have 4 Se at 2.51 to 2.62 Å [SnSe₄ tetrahedron, angles 97 to 119°]. Se1, Se2 and Se6 have 2 Sn at 2.57 to 2.62 Å (83 to 99° apart) and 3 Cs at 3.66 to 4.43 Å. Se3 has 1 Sn at 2.51 Å, 1 Hg at 2.69 Å (Sn–Se–Hg 94°) and 3 Cs (1 at 3.77, 1 at 3.78 and 1 at 4.43 Å). Se4 has 1 Sn at 2.52 Å, 1 Hg at 2.68 Å (Sn–Se–Hg 95°) and 3 Cs (1 at 3.81, 1 at 3.94 and 1 at 4.14 Å). Se5 has 1 Sn at 2.51 Å, 1 Hg at 2.66 Å (Sn–Se–Hg 103°) and 1 Cs at 3.74 Å. Se7 has 1 Sn at 2.52 Å, 1 Hg at 2.68 Å (Sn–Se–Hg 97°) and 2 Cs at 3.60 and 3.64 Å. Se8 has 2 Sn at 2.59 and 2.60 Å (83° apart) and 2 Cs at 3.87 and 4.12 Å. The shortest Sn–Sn distance is 3.44 Å and Hg–Sn 3.81 Å.", "Formation energy: −0.586 eV per atom, from bcc Cs (space group Im-3m), β-Hg (space group I4/mmm; vdW-DF-cx puts this form 13 meV per atom lower than α-Hg), white Sn (space group I4_1/amd; vdW-DF-cx puts this form 56 meV per atom lower than grey Sn) and trigonal Se (space group P3_121).", "Magnetism: no moments survive from a start with parallel spins.", "Band gap (vdW-DF-cx): 0.86 eV, direct, at Γ. The valence bands are as high at a point near k = (0, 0.33, 0), to within 0.01 eV. Here k is in the reciprocal axes of the conventional cell."]}, "run_times": {"this_calculation": ["The learned potential PET-MAD, first guess at the structure, which DFT may not use (56 atoms): 12 s on 4 vCPUs (AMD EPYC).", "VASP, vdW-DF-cx single point, 3 runs (56 atoms): from 22 min (4 k-points, spin-polarised, light settings) to 30 min (16 k-points) on 32 vCPUs, summing to 75 min.", "The learned potential PET-OMat, finite-difference Hessian to precondition DFT's relaxation, 2 runs (56 atoms): 22 to 26 s each on 4 vCPUs (AMD EPYC).", "VASP, vdW-DF-cx relaxation, 2 runs (56 atoms): 54 min (8 k-points, 3 steps) and 98 min (4 k-points, 7 steps) on 32 vCPUs.", "VASP, vdW-DF-cx single point with band energies (56 atoms, 12 k-points, bands at 50 k-points): 2.4 h on 32 vCPUs (AMD EPYC).", "Together these used 198 vCPU-hours."]}}